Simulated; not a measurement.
{"material": "ScNiGa₂ on diamond(001)", "family": "contacts to diamond", "design": {"semiconductor": "diamond", "face": "(001)", "contact": "ScNiGa2", "termination": null}, "name": "ScNiGa₂ on diamond(001)", "semiconductor": "diamond", "semiconductor_face": "(001)", "contact": "ScNiGa2", "contact_structure": "relaxed from COD 1522446", "contact_space_group": "Cmcm", "spin": "none, so any magnetic order is left out", "terminating_element": null, "segregated_element": null, "method": "Periodic cells of alternating semiconductor and contact, each with two interfaces and its own orientation of the contact, which takes the strain. The learned potential PET-MAD chose each cell's endings and arrangement. Our DFT code then relaxed all but the semiconductor's middle in r²SCAN (PAW, 480 eV). A barrier joins r²SCAN's Fermi level to the bulk's HSE06 band edges through the electrostatic potential in that middle, with spin–orbit coupling in the valence edge. It and the interface energy are means of the cell's two interfaces. The interface energy is against the bulk semiconductor and the strained contact, whose strain energy is the learned potential's, at the chemical potentials given, which are in the middle of any range that is left free, and against the pure element for any added atoms. That with no reservoir has each cell at the potentials that favour it least, of those that the two crystals allow. A relaxation has settled once its forces are under 0.12 eV/Å and the next step promises under 0.03 eV, or once they are under 0.35 eV/Å and two steps have gained under 0.03 eV.", "check_against_measurements": {"summary": "This method failed its comparison with measurements on such contacts. Against published hole barriers of 38 contacts on bare or terminated diamond, it was 0.62 eV off (root mean square), and 0.31 eV too high on average. The difference between two contacts or terminations was 0.66 eV off, which ties with the 0.67 eV of predicting none. Compounds and interface energies are unchecked. That comparison came before terminated faces were made to keep their order, and a rerun of most of those cases was no better. The calculated gap is 5.30 eV, against a measured 5.47 (as quoted by Baumann and Nemanich, Journal of Applied Physics 83, 2072, 1998). So these values are this method's, and aren't known to be a real contact's.", "properties": {}}, "notes": ["with one cell, the barrier is that of the arrangement found, and another search could give a different one", "every interface is clean and at 0 K; the search lets the outer 3 to 4 Å of each crystal mix, which for a reactive metal can take up most or all of the contact, as that may be only 11 Å thick", "the search is short and can miss the lowest arrangement, and the barriers have no image lowering or band bending", "the k-mesh is shifted to leave out the zone's centre, so states at a band's very edge aren't sampled; a negative barrier means that the Fermi level lies in the band, and its size is rough", "VASP supplied the band edges' small steps from the k-mesh to the true extrema, and the spin–orbit shift"], "electron_barrier_eV": 3.94, "hole_barrier_eV": 1.36, "hse06_band_gap_eV": 5.3, "interface_energy_J_per_m2": 3.76, "interface_energy_with_no_reservoir_J_per_m2": 4.74, "values_are": "means over the cells", "cells_without_a_result": 0, "barrier_standard_error_eV": 0.14, "barrier_standard_error_is": "from the 0.14 eV by which such a contact's cells usually scatter", "chemical_potentials_against_the_elements_eV": {"C": 0.0, "Sc": -0.93, "Ni": -0.93, "Ga": -0.46}, "cells": [{"contact_face": "(001)", "contact_strains_percent": [4.2, -4.3], "area_angstrom2": 38.0, "formula": "C109Ga20Ni11Sc13", "electron_barrier_eV": 3.94, "hole_barrier_eV": 1.36, "interface_energy_J_per_m2": 3.76, "rough_electron_barriers_at_the_semiconductors_upper_and_lower_faces_from_the_field_in_its_middle_eV": [3.83, 4.04], "k_mesh": [6, 4, 1], "largest_force_eV_per_angstrom": 0.223, "relaxation_settled": true, "thickest_mixed_layer_angstrom": 0.0, "contact_atoms": 44, "contact_atoms_over_3.6_angstrom_from_the_semiconductors": 32, "structure_from_the_learned_potential": {"lattice_angstrom": [[-5.035, 0.0, 0.0], [-2.518, -7.553, 0.0], [-0.729, 2.797, 34.864]], "species": ["Ni", "Sc", "Ni", "Sc", "Ga", "Ga", "Ga", "Ga", "Ni", "Sc", "Ni", "Sc", "C", "C", "C", "C", "C", "C", "C", "C", "C", "C", "C", "C", "C", "C", "C", "C", "C", "C", "C", "C", "C", "C", "C", "C", "C", "C", "C", "C", "C", "C", "C", "C", "C", "C", "C", "C", "C", "C", "C", "C", "C", "C", "C", "C", "C", "C", "C", "C", "C", "C", "C", "C", "C", "C", "C", "C", "C", "C", "C", "C", "C", "C", "C", "C", "C", "C", "C", "C", "C", "C", "C", "C", "C", "C", "C", "C", "C", "C", "C", "C", "C", "C", "C", "C", "C", "C", "C", "C", "C", "C", "C", "C", "C", "C", "C", "C", "C", "C", "C", "C", "C", "C", "C", "C", "C", "C", "C", "C", "C", "Sc", "Sc", "Sc", "Ni", "Ga", "Ga", "Ga", "Ga", "Sc", "Ni", "Sc", "Ni", "Ga", "Ga", "Ga", "Ga", "Sc", "Sc", "Ni", "Ni", "Ga", "Ga", "Ga", "Ga", "Sc", "Sc", "Ni", "Ni", "Ga", "Ga", "Ga", "Ga"], "cartesian_positions_angstrom": [[-5.537, -4.141, -12.098], [-4.276, -1.399, -12.058], [-1.794, -0.35, -12.031], [-2.989, -5.175, -12.022], [-1.766, -2.518, -10.839], [-5.495, -6.16, -10.656], [-2.945, -7.267, -10.108], [-4.199, -3.517, -10.11], [-5.47, -1.857, -8.946], [-3.02, -1.07, -8.825], [-3.968, -5.549, -8.825], [-1.463, -4.121, -8.478], [-1.141, -0.026, -8.03], [-4.623, -2.456, -7.158], [-2.906, -2.509, -7.101], [-3.006, -5.071, -7.072], [-4.956, -7.534, -7.072], [-4.605, -5.058, -7.053], [-2.608, -7.533, -7.03], [-4.944, -3.748, -6.303], [-2.632, -3.761, -6.28], [-4.963, -1.243, -6.236], [-2.536, -1.26, -6.255], [-2.56, -6.289, -6.23], [-4.99, -6.291, -6.228], [-6.294, -3.778, -5.44], [-6.29, -6.26, -5.377], [-1.245, -1.308, -5.369], [-3.763, -1.21, -5.311], [-3.789, -3.765, -5.286], [-3.784, -6.339, -5.275], [-6.291, -5.026, -4.486], [-1.255, -2.532, -4.479], [-6.291, -7.53, -4.45], [-1.26, -0.025, -4.44], [-3.774, -2.509, -4.428], [-3.785, -5.041, -4.434], [-5.036, -5.036, -3.561], [-5.036, -2.518, -3.561], [-2.518, -5.036, -3.561], [-2.518, -2.518, -3.561], [-2.518, 0.0, -3.561], [0.0, 0.0, -3.561], [-5.036, -3.777, -2.67], [-5.036, -1.259, -2.67], [-2.518, -3.777, -2.67], [-2.518, -1.259, -2.67], [-5.036, -6.294, -2.67], [-2.518, -6.294, -2.67], [-3.777, -6.294, -1.78], [-3.777, -3.777, -1.78], [-6.294, -6.294, -1.78], [-6.294, -3.777, -1.78], [-1.259, -1.259, -1.78], [-3.777, -1.259, -1.78], [-3.777, -5.036, -0.89], [-3.777, -2.518, -0.89], [-6.294, -5.036, -0.89], [-1.259, -2.518, -0.89], [-1.259, 0.0, -0.89], [-3.777, 0.0, -0.89], [-2.518, -7.553, 0.0], [-2.518, -5.036, 0.0], [-5.036, -7.553, 0.0], [-5.036, -5.036, 0.0], [-5.036, -2.518, 0.0], [-2.518, -2.518, 0.0], [-2.518, -6.294, 0.89], [-2.518, -3.777, 0.89], [-5.036, -6.294, 0.89], [-5.036, -3.777, 0.89], [-5.036, -1.259, 0.89], [-2.518, -1.259, 0.89], [-3.777, -1.259, 1.78], [-6.294, -6.294, 1.78], [-1.259, -1.259, 1.78], [-3.777, -6.294, 1.78], [-3.777, -3.777, 1.78], [-1.259, -3.777, 1.78], [-6.294, -7.553, 2.67], [-6.294, -5.036, 2.67], [-3.777, -7.553, 2.67], [-3.777, -5.036, 2.67], [-3.777, -2.518, 2.67], [-1.259, -2.518, 2.67], [-2.518, -2.518, 3.561], [-5.036, -7.553, 3.561], [-5.036, -2.518, 3.561], [-2.518, -7.553, 3.561], [-2.518, -5.036, 3.561], [-5.036, -5.036, 3.561], [-2.516, -3.774, 4.439], [-5.047, -3.782, 4.442], [-5.034, -1.253, 4.454], [-2.507, -6.302, 4.449], [-2.524, -1.251, 4.452], [-5.044, -6.295, 4.459], [-3.77, -6.304, 5.3], [-3.78, -3.752, 5.317], [-1.264, -1.279, 5.33], [-6.3, -3.808, 5.335], [-3.781, -1.223, 5.351], [-6.294, -6.294, 5.394], [-3.772, -5.031, 6.146], [-1.258, -0.016, 6.179], [-3.777, -2.428, 6.226], [-1.26, -2.595, 6.22], [-6.298, -5.045, 6.29], [-6.299, -7.539, 6.319], [-4.934, -5.038, 7.124], [-2.617, -5.041, 7.132], [-2.514, -2.524, 7.131], [-5.035, -2.524, 7.136], [-0.108, 0.004, 7.164], [-2.422, 0.004, 7.162], [-4.598, -3.773, 7.943], [-2.926, -3.774, 7.943], [-4.628, -6.274, 7.988], [-2.926, -6.266, 8.01], [-5.438, -1.304, 8.007], [-2.141, -1.298, 8.011], [-6.332, -7.547, 9.078], [-6.234, -4.761, 9.158], [-3.705, -2.764, 9.778], [-1.232, -1.358, 9.811], [-4.744, -7.108, 11.189], [-1.121, -3.218, 11.35], [-4.88, -0.714, 11.762], [-3.704, -4.61, 11.779], [-6.203, -5.554, 13.116], [-3.648, -6.581, 13.212], [-2.433, -1.685, 13.238], [-4.871, -2.783, 13.245], [-3.648, -4.464, 14.432], [-4.916, -0.668, 14.431], [-1.229, -3.466, 15.103], [-5.008, -7.19, 15.125], [-3.737, -2.374, 16.364], [-2.473, -6.148, 16.378], [-5.007, -5.103, 16.399], [-1.246, -1.337, 16.37], [-1.217, -3.433, 17.677], [-4.998, -7.222, 17.687], [-3.66, -4.452, 18.318], [-4.928, -0.692, 18.303], [-6.196, -5.518, 19.602], [-2.412, -1.771, 19.608], [-4.91, -2.796, 19.617], [-3.64, -6.562, 19.601], [-3.68, -4.462, 20.9], [-4.913, -0.685, 20.876], [-1.234, -3.456, 21.565], [-5.009, -7.214, 21.504]]}, "structure_relaxed_in_r2scan": {"lattice_angstrom": [[-5.035, 0.0, 0.0], [-2.518, -7.553, 0.0], [-0.734, 2.739, 34.862]], "species": ["Ni", "Sc", "Ni", "Sc", "Ga", "Ga", "Ga", "Ga", "Ni", "Sc", "Ni", "Sc", "C", "C", "C", "C", "C", "C", "C", "C", "C", "C", "C", "C", "C", "C", "C", "C", "C", "C", "C", "C", "C", "C", "C", "C", "C", "C", "C", "C", "C", "C", "C", "C", "C", "C", "C", "C", "C", "C", "C", "C", "C", "C", "C", "C", "C", "C", "C", "C", "C", "C", "C", "C", "C", "C", "C", "C", "C", "C", "C", "C", "C", "C", "C", "C", "C", "C", "C", "C", "C", "C", "C", "C", "C", "C", "C", "C", "C", "C", "C", "C", "C", "C", "C", "C", "C", "C", "C", "C", "C", "C", "C", "C", "C", "C", "C", "C", "C", "C", "C", "C", "C", "C", "C", "C", "C", "C", "C", "C", "C", "Sc", "Sc", "Sc", "Ni", "Ga", "Ga", "Ga", "Ga", "Sc", "Ni", "Sc", "Ni", "Ga", "Ga", "Ga", "Ga", "Sc", "Sc", "Ni", "Ni", "Ga", "Ga", "Ga", "Ga", "Sc", "Sc", "Ni", "Ni", "Ga", "Ga", "Ga", "Ga"], "cartesian_positions_angstrom": [[-5.503, -4.1, -12.09], [-4.244, -1.348, -12.025], [-1.77, -0.31, -12.042], [-2.949, -5.118, -12.011], [-1.74, -2.483, -10.831], [-5.472, -6.131, -10.648], [-2.959, -7.228, -10.114], [-4.169, -3.489, -10.094], [-5.448, -1.79, -8.884], [-3.021, -1.012, -8.85], [-3.963, -5.536, -8.844], [-1.451, -4.089, -8.452], [-1.166, -0.02, -8.04], [-4.626, -2.466, -7.12], [-2.924, -2.509, -7.103], [-2.994, -5.067, -7.082], [-4.972, -7.546, -7.064], [-4.605, -5.061, -7.06], [-2.593, -7.553, -7.055], [-4.958, -3.758, -6.285], [-2.62, -3.762, -6.27], [-4.989, -1.255, -6.233], [-2.546, -1.264, -6.237], [-2.544, -6.296, -6.257], [-4.981, -6.303, -6.235], [-6.301, -3.779, -5.431], [-6.29, -6.266, -5.384], [-1.254, -1.301, -5.358], [-3.772, -1.218, -5.304], [-3.784, -3.767, -5.28], [-3.769, -6.337, -5.282], [-6.292, -5.03, -4.49], [-1.26, -2.534, -4.48], [-6.294, -7.528, -4.45], [-1.258, -0.03, -4.441], [-3.778, -2.501, -4.429], [-3.776, -5.043, -4.427], [-5.036, -5.036, -3.561], [-5.036, -2.518, -3.561], [-2.518, -5.036, -3.561], [-2.518, -2.518, -3.561], [-2.518, 0.0, -3.561], [0.0, 0.0, -3.561], [-5.036, -3.777, -2.67], [-5.036, -1.259, -2.67], [-2.518, -3.777, -2.67], [-2.518, -1.259, -2.67], [-5.036, -6.294, -2.67], [-2.518, -6.294, -2.67], [-3.777, -6.294, -1.78], [-3.777, -3.777, -1.78], [-6.294, -6.294, -1.78], [-6.294, -3.777, -1.78], [-1.259, -1.259, -1.78], [-3.777, -1.259, -1.78], [-3.777, -5.036, -0.89], [-3.777, -2.518, -0.89], [-6.294, -5.036, -0.89], [-1.259, -2.518, -0.89], [-1.259, 0.0, -0.89], [-3.777, 0.0, -0.89], [-2.518, -7.553, 0.0], [-2.518, -5.036, 0.0], [-5.036, -7.553, 0.0], [-5.036, -5.036, 0.0], [-5.036, -2.518, 0.0], [-2.518, -2.518, 0.0], [-2.518, -6.294, 0.89], [-2.518, -3.777, 0.89], [-5.036, -6.294, 0.89], [-5.036, -3.777, 0.89], [-5.036, -1.259, 0.89], [-2.518, -1.259, 0.89], [-3.777, -1.259, 1.78], [-6.294, -6.294, 1.78], [-1.259, -1.259, 1.78], [-3.777, -6.294, 1.78], [-3.777, -3.777, 1.78], [-1.259, -3.777, 1.78], [-6.294, -7.553, 2.67], [-6.294, -5.036, 2.67], [-3.777, -7.553, 2.67], [-3.777, -5.036, 2.67], [-3.777, -2.518, 2.67], [-1.259, -2.518, 2.67], [-2.518, -2.518, 3.561], [-5.036, -7.553, 3.561], [-5.036, -2.518, 3.561], [-2.518, -7.553, 3.561], [-2.518, -5.036, 3.561], [-5.036, -5.036, 3.561], [-2.52, -3.776, 4.448], [-5.034, -3.775, 4.449], [-5.036, -1.256, 4.454], [-2.513, -6.298, 4.452], [-2.518, -1.257, 4.453], [-5.043, -6.298, 4.448], [-3.78, -6.294, 5.297], [-3.777, -3.752, 5.326], [-1.259, -1.282, 5.338], [-6.295, -3.806, 5.347], [-3.777, -1.229, 5.356], [-6.294, -6.293, 5.389], [-3.774, -5.031, 6.143], [-1.262, -0.004, 6.17], [-3.776, -2.441, 6.233], [-1.259, -2.596, 6.228], [-6.294, -5.04, 6.298], [-6.298, -7.544, 6.312], [-4.934, -5.033, 7.122], [-2.614, -5.036, 7.125], [-2.516, -2.526, 7.137], [-5.036, -2.524, 7.141], [-0.101, 0.009, 7.155], [-2.427, 0.011, 7.162], [-4.607, -3.762, 7.963], [-2.916, -3.772, 7.958], [-4.636, -6.268, 7.998], [-2.919, -6.265, 8.008], [-5.463, -1.296, 7.996], [-2.102, -1.297, 8.002], [-6.361, -7.562, 9.13], [-6.221, -4.765, 9.186], [-3.684, -2.814, 9.841], [-1.242, -1.35, 9.843], [-4.707, -7.085, 11.215], [-1.094, -3.217, 11.37], [-4.899, -0.719, 11.795], [-3.696, -4.601, 11.858], [-6.202, -5.6, 13.129], [-3.641, -6.589, 13.263], [-2.447, -1.701, 13.236], [-4.867, -2.801, 13.268], [-3.62, -4.467, 14.473], [-4.903, -0.672, 14.454], [-1.219, -3.481, 15.118], [-5.002, -7.219, 15.15], [-3.718, -2.378, 16.38], [-2.451, -6.152, 16.401], [-4.99, -5.115, 16.4], [-1.224, -1.348, 16.369], [-1.205, -3.454, 17.693], [-4.99, -7.249, 17.699], [-3.663, -4.468, 18.328], [-4.933, -0.713, 18.31], [-6.204, -5.555, 19.607], [-2.422, -1.803, 19.616], [-4.917, -2.824, 19.631], [-3.647, -6.594, 19.611], [-3.67, -4.476, 20.915], [-4.905, -0.696, 20.886], [-1.223, -3.483, 21.564], [-4.994, -7.245, 21.51]]}}], "notes_on_the_results": {"notes": ["the search could add or remove atoms at the chemical potentials given, as if from a reservoir, and the interface energy includes what that gained; had the two crystals been their only source, with pure elements left over, the same cells would give 4.74 J/m², or less if those elements reacted in turn"]}, "run_times": ["structure search with the learned potential PET-MAD, 2 runs (153 to 194 atoms): 1,268 to 1,481 s each on 16 vCPUs (AMD EPYC).", "r²SCAN relaxation in our DFT code (153 atoms): 504 s on 16 vCPUs (AMD EPYC).", "r²SCAN single point in our DFT code (153 atoms): 420 s on 16 vCPUs (AMD EPYC)."]}